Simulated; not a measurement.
{"formula": "GdInF6", "space_group": "Fm-3m", "property": "orbital make-up of the electronic states", "method": {"name": "r²SCAN, with Löwdin's projections of the states", "program": "our DFT code", "known_error": "In our tests on 61 crystals, our DFT code and VASP agreed within 0.05 eV on a centre and 1 point on a share nine times in ten, but another choice of orbitals often changes a share by 10 to 60% of itself, and typically moves a centre by 0.1 eV, or by 0.3 for an early metal's d and 0.7 for a metal's p."}, "notes": ["Our DFT code projects the states on free atoms' orbitals, made orthogonal by Löwdin's method, and our own script averages over energy, so counts and shares are approximate.", "A shell's centre is the mean energy of the middle 80% of its filled states, over all its element's atoms, and its marks are the means around their 10% and 90% points. Its count includes its share of the bonds, so a formally empty shell has one too.", "What a shell has below the lowest energy that is counted, as in the 2s bands of N, O and F, is left out, so its count can be short.", "r²SCAN puts Gd's filled 4f states about 3 eV too high, and its empty ones too low.", "Energies are from the valence-band top, and states are counted down to −12 eV, or −17 for In 5s. A shell may have gaps between its marks, so its centre is a mean and needn't be a level. Weight in a distant band can pull a mark far out, and the centre too.", "The shares of the highest filled and the lowest empty state are means over any states that are degenerate with them. Those within 0.3 eV can differ, since a flatter band nearby can outweigh that state.", "The rest of the states lies in shells that aren't named, such as most elements' outer s, or in no orbital, as between the atoms. At the lowest empty state it is so large that the named shells are a poor description. Most metals' empty p shells aren't projected on, so their neighbours' counts and shares take in part of that weight.", "The d shell of Gd is wide enough to take in part of the neighbours' states, so its weight in the filled states can be too high.", "These states are calculated without spin–orbit coupling, which would split Gd 4f and In 5p.", "The remaining notes are on the crystal's structure and ground state.", "The gap of a halide in r²SCAN is typically 25 to 35% too narrow, by our tests.", "r²SCAN can choose the wrong magnetic order, or give one to a crystal that really has none."], "caution": "The crystal's structure or ground state is in some doubt; see the notes after the results.", "structure": {"cell": {"a": 8.583}, "sites": [["Gd", "4a", 0, 0, 0], ["In", "4b", 0.5, 0.5, 0.5], ["F", "24e", 0.2584, 0, 0]], "relaxed_in": "r²SCAN", "starting_structure": "a calculated one from the Alexandria database"}, "values": {"filled_shells": {"Gd 5d": {"electrons_per_atom": 0.9, "centre_eV": -2.04, "lower_mark_eV": -3.5, "upper_mark_eV": -1.4}, "Gd 4f": {"electrons_per_atom": 7.1, "centre_eV": -0.68, "lower_mark_eV": -1.5, "upper_mark_eV": -0.2}, "In 5s": {"electrons_per_atom": 0.4, "centre_eV": -4.39, "lower_mark_eV": -4.6, "upper_mark_eV": -4.0}, "In 5p": {"electrons_per_atom": 0.5, "centre_eV": -2.72, "lower_mark_eV": -3.2, "upper_mark_eV": -1.4}, "F 2p": {"electrons_per_atom": 5.6, "centre_eV": -1.53, "lower_mark_eV": -3.2, "upper_mark_eV": -0.7}}, "shares_within_0.3_eV_of_the_valence_band_top_percent": {"Gd 4f": 62, "F 2p": 36, "the rest": 2}, "shares_within_0.3_eV_of_the_conduction_band_bottom_percent": {"Gd 4f": 96, "In 5s": 2, "F 2p": 1, "the rest": 1}, "shares_of_the_highest_filled_state_percent": {"Gd 4f": 52, "F 2p": 45, "the rest": 3}, "shares_of_the_lowest_empty_state_percent": {"In 5s": 36, "F 2p": 6, "the rest": 58}, "other_spins_edge_below_the_valence_band_top_eV": 0.63, "other_spins_edge_above_the_conduction_band_bottom_eV": 0.12, "top_and_bottom_have_opposite_spins": false}, "ground_state": {"method": "r²SCAN", "program": "our DFT code", "energy_above_hull_meV_per_atom": 71, "magnetic_order": "ferromagnetic", "kind_of_order_is_decided_in_this_method": false}, "notes_on_the_results": {"notes": ["The remaining notes are on the crystal's structure and ground state.", "The magnetic order is undecided, since the lowest states are too close to rank with confidence.", "The gap depends on the order: in r²SCAN and on the same k-points, another state, with opposed spins and no net moment, has a gap that is 0.06 eV wider."]}, "run_times": {"this_property": ["Our DFT code, r²SCAN single point with density of states (8 atoms, 5×5×5 k-mesh, 11×11×11 k-mesh for the density of states, spin-polarised): 6 s on 16 vCPUs (AMD EPYC)."]}}